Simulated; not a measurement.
{"formula": "SrMgAsF", "space_group": "P4/nmm", "property": "refractive index and optical absorption", "method": {"name": "r²SCAN by independent particles, moved to HSE06's gap, without excitons, local fields, phonons or spin–orbit coupling", "program": "dft", "known_error": "In our tests on 54 crystals with direct gaps over 1.2 eV, it missed the refractive index measured below the gap by 3% on average, while Abbe numbers were about a quarter too high, and absorption near the edge was often only half the measured."}, "notes": ["The onsets share the error of HSE06's gap. In our tests on 150 semiconductors to which it gave 1 to 4 eV, HSE06 missed the measured gap by 0.3 eV on average, and was up to about 1 eV too narrow in ionic ones.", "The remaining notes are on the crystal's structure and ground state.", "The gap in r²SCAN is typically 20 to 30% too narrow, by our tests."], "caution": "Some of these results are doubtful; see the notes after them.", "structure": {"origin_choice": 2, "cell": {"a": 4.261, "c": 9.153}, "sites": [["Sr", "2c", 0.25, 0.25, 0.3567], ["Mg", "2a", 0.75, 0.25, 0], ["As", "2c", 0.25, 0.25, 0.8263], ["F", "2b", 0.75, 0.25, 0.5]], "relaxed_in": "r²SCAN", "starting_structure": "a calculated one, made by putting other elements into a structure from the Materials Project or the Crystallography Open Database and relaxing it with the learned potential PET-OMat"}, "values": {"refractive_index_at_long_wavelengths": 2.44, "electronic_permittivity": 5.95, "refractive_index_at_589_nm": 2.65, "refractive_index_at_589_nm_by_polarisation": {"across c": 2.71, "along c": 2.54}, "birefringence_at_long_wavelengths": 0.109, "birefringence_at_589_nm": 0.166, "abbe_number": null, "onset_of_direct_absorption_at_1_per_μm_eV": 2.93, "onset_above_band_gap_eV": 0.77, "onset_of_direct_absorption_at_10_per_μm_eV": 3.47, "direct_absorption_at_589_nm_per_μm": 0, "efficiency_of_an_ideal_solar_cell_0.5_μm_thick_by_direct_absorption_percent": 5.1}, "ground_state": {"method": "r²SCAN", "program": "dft", "energy_above_hull_meV_per_atom": 19, "magnetic_order": "none"}, "notes_on_the_results": {"notes": ["Every transition is moved up by 0.21 eV, which makes the least direct gap 2.16 eV, as in HSE06. That is also its band gap.", "The transition across r²SCAN's least direct gap, at Γ, is forbidden or nearly so: its Kane energy 2|p|²/m is under 0.01 eV. The first transition at that point whose mean Kane energy is 1 eV or more lies 0.78 eV higher.", "Direct absorption that is under 1 per μm, but can still matter in a thick piece, begins at the least direct gap of 2.16 eV.", "Some polarisation reaches 1 per μm at 2.90 eV, and at 3.44 eV all of them do, a spread of 0.54 eV. By axis, it is first reached at 2.90 eV across c and 3.44 eV along c.", "Up to 9 eV, the mean ε₂, smoothed, has peaks of 13 at 4.2 eV, 13 at 4.7 eV and 13 at 5.4 eV.", "The mean index rises by 0.1988 from 656 to 486 nm, for an Abbe number of 8.3, which doesn't count, since the crystal absorbs at or near those wavelengths.", "Sunlight (AM1.5G) offers 11.4 mA/cm² above the band gap of 2.16 eV, of which a film 500 nm thick on a mirror, with no reflection at its front, absorbs 3.0. With only the radiative loss of a perfect absorber with that gap, a film's efficiency would be 5.1%.", "Spin–orbit coupling, which is left out, narrows the band gap by 0.08 eV, and may move the onsets by as much. The absorption at 589 nm could then be much stronger."]}, "run_times": {"this_property": ["HSE06 single point with band energies (8 atoms, 64 k-points, bands at 1 k-point): 17 s on 16 vCPUs (AMD EPYC).", "r²SCAN single point with independent-particle optics, 2 runs (8 atoms, 100 k-points): 7 s (1 k-point for the optics, 24 empty bands) and 75 s (43 empty bands) on 4 vCPUs (AMD EPYC).", "Together these used 10 vCPU-minutes."]}}